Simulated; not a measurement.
{"formula": "MgHgSi2P4", "space_group": "I-4", "property": "point defect", "of": {"defect": "Al on Si's site", "site": ["Si", "2b", 0, 0, 0.5]}, "method": {"name": "r²SCAN supercell at one k-point, searched from several starting structures in PBEsol, corrected for its size, and set against HSE06's band edges", "program": "VASP 6.6.1, with our DFT code for the band edges and the permittivity, and pydefect 0.10.1 for the correction", "known_error": "Twenty-four acceptors' levels were 0.26 eV from measured ones on average, and mostly too deep; formation energies were 0.5 eV off for Schottky and Frenkel pairs, nearly all in halides, and a like calculation of neutral oxygen vacancies was 0.8 eV off."}, "notes": ["The remaining notes are on the crystal's structure and ground state.", "The gap in r²SCAN is typically 20 to 30% too narrow, by our tests."], "caution": "Some of these results are doubtful; see the notes after them.", "structure": {"cell": {"a": 5.675, "c": 10.427}, "sites": [["Mg", "2a", 0, 0, 0], ["Hg", "2c", 0, 0.5, 0.25], ["Si", "2b", 0, 0, 0.5], ["Si", "2d", 0, 0.5, 0.75], ["P", "8g", 0.2064, 0.7467, 0.6231]], "relaxed_in": "r²SCAN", "starting_structure": "a calculated one from the Open Quantum Materials Database"}, "values": {"host_band_gap_eV": 2.2, "stable_charges": [0, -1], "transition_levels": [{"charges": "0/-1", "above_valence_band_eV": 0.16, "below_conduction_band_eV": 2.04, "kind": "probably a shallow acceptor"}], "formation_energy_with_fermi_level_at_valence_band_top_eV": {"0": 1.6, "-1": 1.76}, "formation_energy_with_fermi_level_in_mid_gap_eV": 0.66, "growth_for_these_energies": {"favours_the_defect": "most", "chemical_potentials_from_elements_at_0_K_eV": {"Al": -1.39, "Si": -0.32}, "in_equilibrium_with": ["elemental Hg", "solid MgSiP₂ from the Materials Project", "solid AlP from the Materials Project", "solid MgP₄ from the Materials Project"]}, "unpaired_electrons": {"0": 1, "-1": 0}}, "ground_state": {"method": "r²SCAN", "program": "our DFT code", "energy_above_hull_meV_per_atom": 0, "magnetic_order": "none"}, "notes_on_the_results": {"notes": ["Charges from +1 to −1 were calculated, in a supercell of 48 atoms whose images lie 10.4 Å apart. There, at one mean-value k-point, away from Γ, VASP relaxed eight defect structures with PBEsol, and then, with r²SCAN, the best at each charge that the defect held. A relaxation stops, often at its first step in the second functional, once it is predicted to gain under 4 meV more in the first or 8 meV in the second, and that gain is counted. One that runs out of steps may have up to 50 meV left. The size correction (after Kumagai and Oba) uses a static permittivity of 12.2 to 13.0 by axis. Of two sites it is on the one that is lowest at a charge of −1, by 0.00 eV in PBEsol. Its other charges were started only there, and on another site its levels may differ.", "Aligned by the mean electrostatic potential, HSE06's valence-band top lies 0.30 eV below r²SCAN's, and its conduction-band bottom 0.10 eV above r²SCAN's, whose gap is 1.81 eV with the supercell's settings. These values leave out spin–orbit coupling, which hardly changes the ground state's gap. Unless it is said below, a deep level stays put while those edges move, so its depth changes by that edge's shift.", "At a charge of 0 the hole has a wide orbital made of the band's own states, so that hole's energy is counted from the valence-band top, and moves with it from r²SCAN to HSE06.", "At a charge of −1, it has 4 P at 2.33 Å, where Si had 4 P at 2.26 Å. At a charge of 0, with one unpaired electron and 59% of the atoms' spin on eight P, it has 4 P at 2.33 to 2.37 Å, where Si had 4 P at 2.26 Å.", "The following capture's numbers are only for information, and aren't settled, since a carrier has a wide orbital, which so small a cell confines. At a charge of 0 the defect can capture an electron from the conduction-band bottom, which frees 2.04 eV. The atoms then move, by 1.1 amu^½ Å in mass-weighted distance, and give 0.09 eV to phonons, so the emission peaks at 1.95 eV. Of that relaxation, 0.04 eV is the correction for the cell's size, mostly for the ions' polarisation beyond it. The motion and its forces are only those within the cell. They relax too little within the cell for the phonons' energy to be told from noise, but by a classical estimate the band is 0.16 eV wide at half its height at 300 K. As it came, that energy is 36 meV, for a Huang–Rhys factor of 2.4, which is only for information. The two states' parabolas cross 11.0 eV up, which is the classical barrier to capture without light. Any error in HSE06's gap passes into these energies.", "With the Fermi level at the valence-band top, the formation energy is 1.75 eV at a charge of +1. By these runs that charge is never stable, and in a larger cell the defect may not keep it.", "With the Fermi level less than 0.44 eV below the conduction-band bottom its energy is below zero, so it would form until it had pushed the Fermi level back.", "The level (0/−1) is probably shallow, since nearly all of its depth is the correction for the cell's size. Only the nearest neighbours are listed, so longer bonds may be left out."]}, "run_times": {"this_property": ["Our DFT code, r²SCAN single point (8 atoms, 4×4×4 k-mesh): 7 s on 4 vCPUs (AMD EPYC).", "Our DFT code, HSE06 single point with band energies (8 atoms, 4×4×4 k-mesh, bands at 6 k-points): 59 s on 16 vCPUs (AMD EPYC).", "Our DFT code, r²SCAN single point with band energies (8 atoms, 5×5×5 k-mesh, bands at 4 k-points): 7 s on 4 vCPUs (AMD EPYC).", "Our DFT code, r²SCAN DFPT Γ-point phonons, permittivity and Born charges with their ground state (8 atoms, 5×5×5 k-mesh, further k-points of its own for the field's response): 32 s on 16 vCPUs (AMD EPYC).", "pydefect, finite-size charge corrections, 10 runs: 1 to 3 s each on 4 vCPUs (AMD EPYC), summing to 23 s.", "Its runs, timed or not, include those on the perfect crystal, and any on an element, but not those behind its hull of competing phases."]}}